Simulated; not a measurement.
{"formula": "Cs2NaTi3F12", "space_group": "R-3m", "property": "refractive index and optical absorption", "method": {"name": "r²SCAN+U by independent particles, moved to HSE06's gap, without excitons, local fields, phonons or spin–orbit coupling", "program": "dft", "known_error": "We have no test on magnets, and in our tests on 54 other crystals with direct gaps over 1.2 eV, it missed the refractive index measured below the gap by 3% on average."}, "notes": ["In a magnet one shift for all transitions is crude, and those within an ion's own shell, which colour many such crystals, are missing.", "The onsets share the error of HSE06's gap. In our tests on 44 magnetic insulators of 3d metals, HSE06 missed the measured gap, mostly an edge of absorption, by 0.7 eV on average, and was usually too wide.", "Coordinates of k are in the reciprocal axes of the conventional cell.", "The remaining notes are on the crystal's structure and ground state.", "In our tests on five chlorides and bromides, the gap in r²SCAN with a U was up to 1.5 eV too narrow. We have tested no fluoride, whose gap may be several eV too narrow.", "r²SCAN+U can choose the wrong magnetic order, or give one to a crystal that really has none.", "A U can give moments to a compound with one d electron that really has none, as it does the metal SrVO₃, and VO₂, whose ions really pair."], "caution": "Some of these results are doubtful; see the notes after them.", "structure": {"cell": {"a": 7.615, "c": 18.236}, "sites": [["Cs", "6c", 0, 0, 0.3799], ["Na", "3a", 0, 0, 0], ["Ti", "9d", 0.5, 0, 0.5], ["F", "18h", 0.1317, 0.8683, 0.178], ["F", "18h", 0.1493, 0.8507, 0.9364]], "relaxed_in": "r²SCAN+U (U = 1.4 eV on Ti)", "starting_structure": "a calculated one from the Alexandria database"}, "values": {"refractive_index_at_long_wavelengths": 1.48, "electronic_permittivity": 2.2, "refractive_index_at_589_nm": 1.49, "refractive_index_at_589_nm_by_polarisation": {"across c": 1.48, "along c": 1.53}, "birefringence_at_long_wavelengths": 0.048, "birefringence_at_589_nm": 0.05, "abbe_number": 61, "onset_of_direct_absorption_at_1_per_μm_eV": 3.69, "onset_above_band_gap_eV": 0.5, "onset_of_direct_absorption_at_10_per_μm_eV": 8.06, "direct_absorption_at_589_nm_per_μm": 0, "efficiency_of_an_ideal_solar_cell_0.5_μm_thick_by_direct_absorption_percent": 0.4}, "ground_state": {"method": "r²SCAN+U", "program": "dft", "energy_above_hull_meV_per_atom": 0, "magnetic_order": "ferromagnetic", "kind_of_order_is_decided_in_this_method": false}, "notes_on_the_results": {"notes": ["Every transition is moved up by 1.27 eV, which makes the least direct gap 3.19 eV, as in HSE06. That is also its band gap.", "The transition across r²SCAN+U's least direct gap, at the zone-boundary point k = (0, 0, 1.5), is forbidden or nearly so: its Kane energy 2|p|²/m is under 0.01 eV. No transition at that point up to 3.0 eV higher has a mean Kane energy of 1 eV.", "Direct absorption that is under 1 per μm, but can still matter in a thick piece, begins at the least direct gap of 3.19 eV.", "Some polarisation reaches 1 per μm at 3.58 eV, but from 3.76 to 5.08 eV none does, and only at 8.01 eV do they all. By axis, it is first reached at 3.58 eV across c and 7.87 eV along c. In between, the strongest absorption falls back to 0.00 per μm, at 4.33 eV.", "Up to 10 eV, the mean ε₂, smoothed by 0.1 eV, has peaks of 0.18 at 5.8 eV, 1.2 at 8.3 eV and 1.6 at 8.9 eV.", "Sunlight (AM1.5G) offers 1.1 mA/cm² above the band gap of 3.19 eV, of which a film 500 nm thick on a mirror, with no reflection at its front, absorbs 0.2. With only the radiative loss of a perfect absorber with that gap, a film's efficiency would be 0.4%.", "A weaker band lies below the main absorption, and the onset at 1 per μm may be either's.", "The remaining notes are on the crystal's structure and ground state.", "The magnetic order is undecided, since the lowest states are too close to rank with confidence."]}, "run_times": {"this_property": ["HSE06 single point with band energies (18 atoms, 3×3×3 k-mesh, bands at 3 k-points, spin-polarised): 66 s on 16 vCPUs (Intel Xeon).", "r²SCAN+U single point with independent-particle optics (18 atoms, 128 k-points, 152 bands, k·p interpolation between the k-points, spin-polarised): 38 s on 16 vCPUs (Intel Xeon).", "r²SCAN+U single point with independent-particle optics (18 atoms, 128 k-points, 1 k-point for the optics, 43 empty bands, spin-polarised): 32 s on 16 vCPUs (Intel Xeon).", "Together these used 36 vCPU-minutes."]}}